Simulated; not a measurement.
{"formula": "BaScSb", "space_group": "I4/mmm", "property": "optical response and colour of a metal", "method": {"name": "r²SCAN+rVV10", "program": "dft", "known_error": "In our tests on 21 metals, its reflectance near 633 nm missed the measured one by 4 percentage points in the median, but by 19 to 28 in copper, TiN and AuAl₂, and in an earlier test by 38 in VN."}, "notes": ["The spectrum is that of independent particles, without local fields or spin–orbit coupling. The free electrons' damping isn't calculated, but taken as 0.1 eV. The transitions between bands are smeared by 0.1 eV, and their lifetimes, which would smooth peaks and dips, are left out.", "A reflectance is a flat surface's at normal incidence, and the colour is that of its mirror reflection in daylight. They and ε are means over polarisations. The film is free-standing and has that mean ε, and the sunlight is AM1.5G. The sphere is far smaller than the wavelength, and a value for a range is a mean over photon energy. The dip is the lowest clear local minimum from 390 to 750 nm, and its place is only rough.", "These are the figures of the magnetic order that is given, and can change much with that order. The plasma energy and colour can be far off if the moments are false.", "The lowest plasmon is taken as the first energy at which ε₁ rises through zero with an ε₂ under 2, or under 5 if that zero is sharp. The strongest peak of energy loss can lie far higher. Over 8 eV ε₁ often grazes zero, so the plasmon can be many eV wide, and another zero could have counted. Its energy hasn't been tested against measurement.", "The remaining notes are on the crystal's structure and ground state.", "r²SCAN+rVV10 can give a metal moments that are too large, or that the real one lacks, and can choose the wrong order."], "structure": {"cell": {"a": 4.721, "c": 17.571}, "sites": [["Ba", "4e", 0, 0, 0.1748], ["Sc", "4c", 0, 0.5, 0], ["Sb", "4e", 0, 0, 0.387]], "relaxed_in": "r²SCAN+rVV10", "starting_structure": "a calculated one from the Alexandria database"}, "values": {"unscreened_plasma_energy_of_free_electrons_eV": 1.76, "least_unscreened_plasma_energy_over_polarisations_eV": 0.76, "polarisation_of_plasmon_and_onset": "across c", "lowest_plasmon_eV": 10.99, "interband_onset_eV": null, "reflectance_percent": {"450 nm": 33, "550 nm": 36, "633 nm": 34, "650 nm": 32}, "permittivity_at_633_nm": {"ε1": 10, "ε2": 7.5}, "dip_in_reflectance": {"wavelength_nm": 740, "reflectance_percent": 28}, "interband_ε2": {"0.5 eV": 19, "0.75 eV": 16, "1 eV": 11, "1.25 eV": 8.1, "1.5 eV": 6.4, "2 eV": 8.3, "3 eV": 8.9, "5 eV": 7.0}, "colour_CIELAB": {"L*": 67, "a*": -3, "b*": 2, "C*": 4}, "sunlight_absorbed_by_an_opaque_piece_percent": 65, "daylight_through_a_10_nm_film_percent": 40, "width_of_hyperbolic_range_eV": 0.0, "absorption_of_a_small_sphere_in_water_um2_per_um3": {"400 to 700 nm": 13, "700 to 1350 nm": 7.5}, "mean_interband_ε2_from_800_to_2500_nm": 12}, "ground_state": {"method": "r²SCAN+rVV10", "program": "dft", "energy_above_hull_meV_per_atom": 52, "magnetic_order": "ferromagnetic"}, "notes_on_the_results": {"notes": ["The free electrons' plasma energy is 1.76 eV (2.1 across c and 0.8 along c). The plasmon is given for light polarised across c, where the crystal conducts best. That polarisation's ε₁ first rises through zero at 0.65 eV, but with an ε₂ of 15 that is too damped to count as a plasmon. The lowest zero that is sharp, or has little loss, is the plasmon at 10.99 eV.", "Up to 8 eV, the mean ε₂ of the transitions between bands has a local peak of 11 at 4.2 eV. For light polarised across c, the ε₂ of the transitions between bands is already over 1 at 0.3 eV, the lowest energy that is looked at, so no onset is given. A clear window, in which it stays under 1 just above the plasmon, is looked for only where the plasmon lies under 5 eV.", "Between 0.5 and 5 eV, a small sphere of it in water absorbs with its most prominent peak at 1.27 eV, where its cross-section for each volume is 8.5 μm² per μm³ and ε is 4.2 + 7.1i for the polarisation that absorbs most. By 5 eV that cross-section has risen further, to 65. The sphere's plasmon needs ε₁ near −3.5 and a small ε₂.", "From 5.17 eV to 5.56 eV, ε₁ is negative for one polarisation and positive for another, and that is the widest of several such stretches. But to count as hyperbolic it has to be larger in size than ε₂ in both, and no such range is 0.05 eV wide. Within that stretch it comes nearest at 5.42 eV, where ε is 0.88 + 6.9i across c and −1.0 + 8.1i along c."]}, "run_times": {"this_property": ["r²SCAN+rVV10 single point with independent-particle optics (6 atoms, 512 k-points, 111 bands, k·p interpolation between the k-points, spin-polarised): 46 s on 16 vCPUs (Intel Xeon)."]}}